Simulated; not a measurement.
{"material": "amorphous SiO₂/largely crystalline HfO₂ with an oxide layer of U, at 3.6×10¹⁴ cations/cm²", "family": "thinner and thicker dipole layers between amorphous silica and largely crystalline hafnia", "design": {"dopant": "U", "codopant": null, "share": 50, "cations": 4}, "added_cations_1e14_per_cm2": {"U": 3.63}, "method": "Learned potentials made this structure. NEP89 quenched the two films, and PET-MAD relaxed them, and then, with every mass set to 25 u, melted the middle of the stack at 5000 K, held it at 3200 K for 4.5 ps, cooled it to 1400 K in 9 ps and then to 100 K, and relaxed it. r²SCAN at 500 eV (PAW, Γ point, dipole correction) then relaxed it for up to 12 steps, towards 0.12 eV/Å. Atoms tagged 0 stayed where the potentials put them, and those tagged 2 moved as one body. The undoped stacks' and crystalline oxides' values were calculated beforehand in the DFT code, with the same PAW files. A threshold shift is the vacuum step of a blank, which is the same stack with a layer of HfO₂, less this stack's. The blank's layer has as many cations as this one. What HSE06 adds to the blank is taken from a blank with eight. No cell was tested for whether bonds still join the silica to the hafnia.", "check_against_measurements": "At this dose the method failed its check. With La, Al and Y, mean shifts from the blank were 0.165 V off, where predicting no shift gives 0.166, though the three came out in the measured order. From the stack with no layer, which wasn't the check's zero, they were 0.05 V off. The measured values were interpolated or scaled from other doses, and the other elements and quantities are unchecked at this one. No measured shift was compared for U.", "limits": "There is no silicon channel, gate metal or fixed charge, and the layer was put at the interface by hand. The potentials have no explicit long-range electrostatics. PET-MAD's energies favour large dipoles more than r²SCAN's do, so it probably exaggerates differences between layers. The slab's free faces can set its gap. The melt's height is fixed by an assumed volume for each oxide, which the added thickness mostly repeats.", "note": "This is one small glass. Its step scatters from glass to glass by 0.6 to 1.2 V, depending on the layer, so only the mean of many is a prediction. A state's shares are as the DFT code divides it among the atoms, and another division would give other shares.", "zero_of_the_shifts": "The blank only adds HfO₂ to HfO₂, which should shift nothing, yet its vacuum step lies 0.21 ± 0.05 V from that of the stack with no layer, for an unknown cause. So the zero of these shifts is unsure by about that much, and those from the blank were mostly more negative than the measured ones.", "threshold_shift_of_all_cells_V": {"mean": -0.295, "standard_error": 0.068, "cells": 122, "mean_from_the_stack_with_no_layer": -0.094}, "r2SCAN": {"vacuum_step_hafnia_less_silica_eV": -1.018, "slab_gap_eV": 1.845, "highest_filled_state_shares": {"O": 0.95, "Si": 0.0, "Hf": 0.05, "U": 0.0}, "lowest_empty_state_shares": {"O": 0.1, "Si": 0.0, "Hf": 0.01, "U": 0.89}, "threshold_shift_V": 0.031, "largest_force_left_eV_per_angstrom": 0.081, "dopants": {"U": {"effective_coordination_number": 4.03, "oxygen_bond_angstrom": 1.984, "share_of_its_oxygens_on_Si": 0.06, "share_of_its_oxygens_on_Hf": 0.71}}, "Si_O_Si_bridges": 45, "oxygens_on_one_Si": 6, "O_O_bonds": 0}, "structure_from_the_learned_potentials": {"cell_angstrom": [10.5, 10.5, 29.0], "elements": "O O O O O O Si O O O O Si O Si O O O O O O Si Si O O O Si O O Si Si O O Si O O O Si Si O O O Si O Si O Si O O O O O Si Si Si O O Si Si O Si O Si O Si O O O Si O O O Si O O O Hf O O O Hf Hf Hf O O O Hf Hf O O O O O O O O O O O Hf O O Hf O Hf O Hf O O Hf Hf O O Hf O O Hf Hf Hf O O O O O Hf Hf Hf O O O O O O Hf O O O Hf Hf O O Hf Hf O O O U O O U O O O U O O O O O O U", "tags": "1000110101101101010001000110101111010011010010111001100011011011001000101211222212112122121222211111122121122121211221122221211112122112111222121111111111111111", "positions_angstrom": [[10.452, 5.416, 12.567], [0.661, 9.747, 8.359], [6.392, 0.08, 6.094], [7.056, 6.276, 7.984], [9.103, 1.162, 11.945], [6.564, 4.429, 9.808], [3.548, 4.322, 8.605], [0.886, 0.58, 13.066], [1.014, 5.761, 5.736], [2.231, 8.832, 10.521], [6.367, 7.76, 13.507], [2.032, 4.522, 6.035], [3.917, 7.019, 11.563], [6.388, 9.379, 10.15], [0.21, 8.219, 6.241], [8.565, 2.115, 9.641], [8.786, 9.761, 7.083], [3.505, 5.426, 9.73], [6.623, 9.384, 8.508], [3.448, 2.837, 9.253], [7.683, 5.137, 8.914], [3.601, 8.614, 11.407], [4.848, 4.446, 7.636], [6.923, 8.059, 6.158], [3.56, 4.6, 5.383], [10.313, 6.104, 9.685], [4.904, 4.482, 11.76], [0.083, 6.417, 8.147], [1.647, 10.05, 9.63], [8.781, 2.547, 8.108], [7.106, 8.118, 10.912], [2.433, 4.802, 12.125], [1.276, 0.904, 14.58], [3.411, 9.112, 12.913], [0.452, 0.403, 5.98], [0.604, 2.884, 11.91], [10.4, 6.648, 6.537], [6.131, 1.59, 6.661], [0.679, 4.787, 10.114], [1.555, 5.874, 14.895], [1.228, 3.154, 5.586], [0.877, 4.434, 11.681], [7.602, 1.926, 7.22], [0.953, 1.858, 6.547], [0.12, 7.273, 10.749], [5.069, 4.354, 6.029], [8.749, 5.793, 9.92], [4.836, 9.264, 10.572], [7.072, 2.854, 11.761], [2.431, 1.623, 7.156], [10.278, 2.245, 7.601], [0.206, 1.314, 11.816], [7.857, 1.609, 11.014], [3.51, 1.493, 8.348], [5.62, 2.829, 5.709], [5.017, 1.381, 7.814], [7.33, 7.265, 12.31], [6.478, 4.342, 11.428], [8.871, 6.285, 6.051], [3.716, 5.469, 11.316], [0.798, 0.63, 10.49], [7.275, 6.494, 6.392], [7.159, 5.633, 12.12], [10.354, 7.062, 12.361], [2.263, 4.556, 7.647], [8.531, 4.134, 7.976], [6.925, 0.327, 10.711], [10.399, 9.663, 6.913], [6.222, 5.468, 5.637], [3.064, 0.186, 9.158], [0.946, 7.85, 13.2], [7.186, 9.444, 6.973], [4.229, 8.962, 19.315], [4.128, 10.252, 23.605], [1.706, 2.471, 14.814], [0.578, 2.715, 16.713], [9.365, 2.606, 21.603], [7.625, 7.812, 23.559], [7.63, 10.255, 23.608], [5.876, 3.853, 23.187], [2.485, 8.125, 14.41], [7.627, 1.195, 22.082], [6.154, 1.35, 17.846], [5.709, 6.842, 17.806], [4.126, 2.56, 23.554], [2.308, 2.149, 19.363], [4.131, 6.44, 22.082], [9.378, 0.076, 21.794], [9.927, 4.467, 16.476], [4.125, 5.003, 23.613], [4.276, 6.456, 19.969], [2.371, 2.599, 21.602], [0.631, 4.999, 23.617], [9.373, 7.853, 21.602], [5.88, 0.077, 21.79], [7.612, 1.652, 19.971], [6.128, 4.035, 18.155], [0.037, 0.858, 15.677], [5.734, 2.46, 19.467], [8.618, 4.28, 19.072], [7.34, 1.093, 15.679], [5.88, 9.105, 23.18], [5.873, 2.603, 21.599], [4.308, 5.289, 18.209], [7.626, 5.004, 23.617], [9.466, 2.588, 19.526], [4.46, 3.447, 14.16], [0.621, 2.557, 23.558], [9.375, 3.854, 23.192], [5.91, 8.013, 19.46], [5.879, 5.324, 21.798], [4.137, 1.298, 19.973], [7.628, 6.443, 22.087], [7.295, 6.295, 15.716], [1.542, 9.333, 18.794], [2.381, 9.102, 23.18], [0.631, 6.437, 22.085], [9.303, 7.868, 19.344], [6.906, 9.06, 16.476], [2.387, 7.849, 21.595], [7.62, 2.561, 23.56], [4.135, 7.81, 23.553], [9.379, 5.327, 21.805], [2.555, 7.854, 19.508], [4.127, 1.191, 22.08], [0.997, 9.873, 17.016], [0.571, 7.0, 19.95], [9.508, 6.643, 17.714], [0.581, 1.319, 20.07], [0.636, 7.808, 23.552], [3.874, 6.447, 14.236], [2.379, 5.321, 21.795], [9.378, 9.106, 23.185], [9.624, 9.385, 17.682], [7.522, 9.27, 19.112], [0.629, 10.248, 23.611], [8.192, 5.067, 17.373], [0.882, 6.027, 16.858], [4.256, 8.434, 15.734], [2.376, 0.073, 21.791], [0.626, 1.189, 22.084], [2.377, 3.853, 23.188], [7.697, 6.798, 19.919], [5.88, 7.852, 21.595], [7.423, 3.719, 15.858], [5.846, 2.755, 16.041], [0.756, 3.404, 18.687], [8.867, 7.518, 12.751], [7.832, 0.077, 17.314], [4.634, 4.937, 16.211], [3.787, 3.618, 19.14], [1.839, 1.28, 17.582], [3.042, 4.554, 14.69], [2.062, 4.236, 16.632], [1.239, 7.991, 16.22], [2.545, 6.415, 18.003], [9.26, 1.754, 17.693], [2.143, 10.144, 15.151], [4.267, 1.98, 16.238], [5.755, 7.343, 15.542]]}, "structure_after_r2SCAN": {"cell_angstrom": [10.5, 10.5, 29.0], "elements": "O O O O O O Si O O O O Si O Si O O O O O O Si Si O O O Si O O Si Si O O Si O O O Si Si O O O Si O Si O Si O O O O O Si Si Si O O Si Si O Si O Si O Si O O O Si O O O Si O O O Hf O O O Hf Hf Hf O O O Hf Hf O O O O O O O O O O O Hf O O Hf O Hf O Hf O O Hf Hf O O Hf O O Hf Hf Hf O O O O O Hf Hf Hf O O O O O O Hf O O O Hf Hf O O Hf Hf O O O U O O U O O O U O O O O O O U", "tags": "1000110101101101010001000110101111010011010010111001100011011011001000101211222212112122121222211111122121122121211221122221211112122112111222121111111111111111", "positions_angstrom": [[10.475, 5.366, 12.572], [0.661, 9.747, 8.359], [6.392, 0.08, 6.094], [7.056, 6.276, 7.984], [9.131, 1.162, 11.96], [6.559, 4.445, 9.815], [3.548, 4.322, 8.605], [0.904, 0.55, 13.113], [1.014, 5.761, 5.736], [2.26, 8.814, 10.514], [6.465, 7.727, 13.576], [2.032, 4.522, 6.035], [3.939, 7.002, 11.576], [6.414, 9.381, 10.157], [0.21, 8.219, 6.241], [8.593, 2.116, 9.645], [8.786, 9.761, 7.083], [3.528, 5.412, 9.745], [6.623, 9.384, 8.508], [3.448, 2.837, 9.253], [7.683, 5.137, 8.914], [3.628, 8.596, 11.402], [4.848, 4.446, 7.636], [6.923, 8.059, 6.158], [3.56, 4.6, 5.383], [10.331, 6.076, 9.686], [4.934, 4.475, 11.797], [0.083, 6.417, 8.147], [1.657, 10.032, 9.631], [8.781, 2.547, 8.108], [7.137, 8.134, 10.946], [2.466, 4.773, 12.14], [1.383, 0.833, 14.609], [3.449, 9.078, 12.92], [0.452, 0.403, 5.98], [0.662, 2.848, 11.925], [10.4, 6.648, 6.537], [6.131, 1.59, 6.661], [0.695, 4.756, 10.117], [1.686, 5.762, 14.95], [1.228, 3.154, 5.586], [0.914, 4.4, 11.684], [7.602, 1.926, 7.22], [0.953, 1.858, 6.547], [0.167, 7.233, 10.764], [5.069, 4.354, 6.029], [8.761, 5.785, 9.918], [4.861, 9.258, 10.576], [7.114, 2.863, 11.754], [2.431, 1.623, 7.156], [10.278, 2.245, 7.601], [0.24, 1.285, 11.85], [7.892, 1.608, 11.017], [3.51, 1.493, 8.348], [5.62, 2.829, 5.709], [5.017, 1.381, 7.814], [7.392, 7.264, 12.325], [6.504, 4.348, 11.436], [8.871, 6.285, 6.051], [3.742, 5.449, 11.332], [0.812, 0.589, 10.522], [7.275, 6.494, 6.392], [7.191, 5.638, 12.124], [10.414, 7.011, 12.377], [2.263, 4.556, 7.647], [8.531, 4.134, 7.976], [6.954, 0.329, 10.71], [10.399, 9.663, 6.913], [6.222, 5.468, 5.637], [3.064, 0.186, 9.158], [1.033, 7.743, 13.239], [7.186, 9.444, 6.973], [4.431, 8.869, 19.418], [4.348, 10.169, 23.689], [1.853, 2.386, 14.861], [0.747, 2.622, 16.788], [9.584, 2.522, 21.688], [7.844, 7.729, 23.644], [7.85, 10.172, 23.692], [6.095, 3.77, 23.272], [2.601, 8.033, 14.414], [7.847, 1.111, 22.167], [6.316, 1.293, 17.929], [5.896, 6.751, 17.867], [4.346, 2.476, 23.639], [2.509, 2.057, 19.431], [4.35, 6.356, 22.166], [9.597, -0.008, 21.878], [10.101, 4.378, 16.56], [4.345, 4.919, 23.697], [4.485, 6.358, 20.034], [2.59, 2.516, 21.686], [0.85, 4.916, 23.702], [9.592, 7.77, 21.686], [6.099, -0.007, 21.874], [7.815, 1.556, 20.034], [6.292, 3.958, 18.172], [0.184, 0.787, 15.746], [5.924, 2.399, 19.564], [8.79, 4.172, 19.118], [7.499, 0.983, 15.819], [6.1, 9.021, 23.264], [6.093, 2.519, 21.684], [4.469, 5.215, 18.274], [7.845, 4.921, 23.701], [9.668, 2.497, 19.609], [4.633, 3.377, 14.231], [0.84, 2.474, 23.642], [9.594, 3.771, 23.276], [6.093, 7.904, 19.548], [6.099, 5.24, 21.882], [4.352, 1.227, 20.045], [7.847, 6.359, 22.172], [7.466, 6.246, 15.746], [1.749, 9.212, 18.804], [2.601, 9.018, 23.264], [0.851, 6.353, 22.169], [9.52, 7.782, 19.429], [7.067, 8.971, 16.537], [2.606, 7.765, 21.68], [7.84, 2.478, 23.644], [4.354, 7.727, 23.637], [9.599, 5.244, 21.889], [2.752, 7.769, 19.591], [4.347, 1.107, 22.164], [1.157, 9.784, 17.057], [0.776, 6.913, 20.021], [9.687, 6.563, 17.788], [0.791, 1.233, 20.144], [0.856, 7.724, 23.636], [3.982, 6.378, 14.249], [2.599, 5.238, 21.879], [9.598, 9.022, 23.269], [9.793, 9.303, 17.778], [7.681, 9.211, 19.183], [0.848, 10.165, 23.695], [8.373, 4.992, 17.442], [1.047, 5.954, 16.932], [4.402, 8.342, 15.789], [2.595, -0.01, 21.876], [0.846, 1.106, 22.169], [2.596, 3.77, 23.272], [7.912, 6.727, 19.987], [6.1, 7.768, 21.68], [7.593, 3.638, 15.906], [6.013, 2.701, 16.14], [0.954, 3.325, 18.756], [8.935, 7.506, 12.758], [7.983, -0.009, 17.452], [4.783, 4.915, 16.245], [3.989, 3.54, 19.217], [2.009, 1.193, 17.65], [3.2, 4.47, 14.766], [2.247, 4.163, 16.69], [1.393, 7.899, 16.253], [2.722, 6.339, 18.067], [9.462, 1.632, 17.787], [2.251, 10.06, 15.154], [4.392, 2.033, 16.413], [5.918, 7.273, 15.608]]}, "run_times": ["melt and quench of 2 cells with the learned potential PET-MAD, 64 runs (160 atoms): 1,976 to 4,891 s each on 4 vCPUs (AMD EPYC, Intel Xeon).", "r²SCAN relaxation, 128 runs (160 atoms): 357 to 4,882 s each on 16 vCPUs (AMD EPYC, Intel Xeon).", "HSE06 single point, 4 runs (160 atoms): 571 to 777 s each on 16 vCPUs (AMD EPYC)."]}